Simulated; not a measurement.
{"fragment": "cyclo[CH2CH2CH2CH2CH2]", "formula": "C5H10", "face": "γ-TiAl(110)", "about": "Part of a network of reactions for the thermal atomic layer deposition of TiAl on itself. The slab was cut from the crystal at rev-vdW-DF2's lattice (a = 2.808, c = 4.064 Å), and is 8.4 Å thick, with its lowest 57% of atoms held and Al outermost. Its indices are those of the usual four-atom cell, whose a is √2 times that one. In rev-vdW-DF2 it had the lowest surface energy, by only 1 to 3%, of 8 endings of 5 low-index faces that aren't polar, each in its smallest cell, at chemical potentials midway between those of the film's equilibria with its two neighbouring solids. In rev-vdW-DF2's tests of this slab with Cl, CO and an adatom, a finer k-mesh than the energies' moved an energy of adsorption by up to 0.02 eV (1.3%), a wider cell (where the site was the same) by 0.02 eV (1.4%), and more held layers by 0.09 eV (6.0%), where the percentages are of those energies' mean size. The film is taken to be this form of the crystal, though it may grow in another, or be amorphous. The clean slab has no moment in rev-vdW-DF2, but r²SCAN+rVV10 has a magnetic state that is 5 meV an atom lower, which isn't used.", "method": "Plane-wave PAW DFT. rev-vdW-DF2 made the structures and vibrations, from starts that learned potentials proposed, and r²SCAN+rVV10, optB88-vdW and RPBE are single points on those structures. optB88-vdW is close kin to rev-vdW-DF2, so their agreement shows little, and RPBE has no dispersion, so it binds large fragments too weakly. A star marks what is adsorbed. Each fragment is alone in its cell on a clean face, where a film that grows is crowded and rough. Energies are electronic, with no zero-point energy unless they say so. The slab is Al48Ti36, with its lowest 48 atoms held, in a cell of 1.37 nm² by 27.5 Å, with a dipole correction. Its k-mesh is 2×2 shifted for structures and 3×3 for energies, which are extrapolated from a Gaussian smearing of 0.2 eV. Each energy had a search for lower electronic states. rev-vdW-DF2's also tested for a magnet, and the other methods have spin only where it found one. Free molecules and solids were relaxed in rev-vdW-DF2 too, in cells and meshes of their own, and each method has one cutoff for them and the slab. Atoms count as bonded within 1.22 times the sum of their covalent radii plus 0.1 Å, and hollows of different stacking aren't told apart. Wavenumbers are with the slab held still, so by the reduced mass the stretch of a bond to one of its atoms is too low, by up to about half where that atom is much the lighter.", "search": "The learned potential PET-MAD relaxed 112 starts, which were made by docking it at random sites. It then tried 96 changes to the lowest. Another learned potential relaxed 144 more starts. DFT relaxed 5 of the proposed structures.", "known_errors": ["Against 9 binding energies of H, O and small molecules on Ru, Rh and Ir, derived from measurements, the mean absolute error was 0.33 eV (29% of the mean size) in rev-vdW-DF2, 0.49 (43%) in r²SCAN+rVV10, 0.33 (29%) in optB88-vdW and 0.29 (25%) in RPBE. In rev-vdW-DF2, all of them were too strong. RPBE's error is mostly that of NH₃ and two alkanes, which it binds too weakly or not at all. In rev-vdW-DF2, 7 differences between them of over 0.2 eV (0.61 on average) were 25% off, and 100% had the right sign. So rev-vdW-DF2 missed our pass mark (0.2 eV and 25%, with differences under 50% off and 85% right in sign). Trends between faces are barely tested. No measured case had a halogen, a precursor or a large ligand, or was on Mo or a compound.", "A random 75 early fragments were searched again, about three times as hard and from another seed. In rev-vdW-DF2 that found a state over 0.1 eV lower (3% of a mean formation energy) in 6 of them, by at most 0.8 eV. The larger ones among them had had about 50 to 65 starts on PET-MAD, where later ones have 112."], "adsorption_energy_eV": {"reaction": "cyclo[CH2CH2CH2CH2CH2](g) → cyclo[CH2CH2CH2CH2CH2]*", "rev-vdW-DF2": -0.37, "r²SCAN+rVV10": -0.35, "optB88-vdW": -0.44, "RPBE": 0.15, "range": "0.59 eV, 180% of their mean size (0.09 eV without RPBE)", "signs": "differ, but only by RPBE's"}, "formation_energy_eV": {"reaction": "5 CH4(g) → cyclo[CH2CH2CH2CH2CH2]* + 5 H2(g)", "rev-vdW-DF2": 3.09, "r²SCAN+rVV10": 3.58, "optB88-vdW": 3.03, "RPBE": 4.26, "range": "1.23 eV, 35% of their mean size (0.55 eV without RPBE)", "signs": "agree"}, "desorption": {"about": "Whole, by detailed balance with an ideal gas, assuming that every collision sticks with no barrier, on 15 sites a nm². It may react sooner. The adsorbate's atoms vibrate harmonically on a rigid slab, with imaginary modes and those under 50 cm⁻¹ raised to that, which understates the entropy of what is loosely bound.", "°C": [200, 300, 400], "rev-vdW-DF2_zero_point_change_on_adsorbing_eV": -0.0, "free_energy_of_adsorption_at_10_Pa_eV": {"rev-vdW-DF2": [0.76, 0.98, 1.2], "r²SCAN+rVV10": [0.78, 1.0, 1.22], "optB88-vdW": [0.68, 0.9, 1.12]}, "log10_rate_constant_per_s": {"rev-vdW-DF2": [12.1, 12.6, 12.9], "r²SCAN+rVV10": [12.2, 12.7, 13.0], "optB88-vdW": [11.2, 11.9, 12.3], "range": [1.0, 0.8, 0.7]}, "unbound_at_this_structure_or_too_weakly_bound_for_a_rate_in": ["RPBE"]}, "in_rev-vdW-DF2": {"bonded": "no bond to the slab", "bonds_to_the_slab_Å": "none, and the nearest contact is 2.61 Å", "own_bonds_Å": {"C1–C4": 1.55, "C4–C7": 1.55, "C7–C10": 1.54, "C1–C13": 1.54, "C10–C13": 1.53}, "bader_charge_e": -0.09, "bader_charges_e": {"C1": 0.03, "C4": 0.03, "C7": 0.03, "C10": 0.04, "C13": 0.03}, "work_function_eV": {"clean": 4.29, "with_it": 4.17}, "largest_move_of_a_slab_atom_Å": 0.0, "wavenumbers_cm-1": "24 38 45 54 59 69 82 259 533 600 738 793 844 871 885 893 938 968 1015 1029 1135 1158 1180 1192 1238 1261 1267 1290 1299 1302 1418 1430 1435 1438 1457 2833 2904 2910 2931 2932 2954 2975 2977 2981 2993", "poses_and_their_eV_above_it_on_the_structures_mesh": [["no bond to the slab", 0.0], ["no bond to the slab", 0.02]], "structure_Å": "C1 0.00 0.00 3.65; H2 0.83 -0.10 2.92; H3 0.46 -0.03 4.65; C4 -1.06 -1.13 3.50; H5 -0.95 -1.64 2.53; H6 -0.93 -1.89 4.28; C7 -2.44 -0.43 3.60; H8 -3.15 -0.97 4.24; H9 -2.90 -0.37 2.59; C10 -2.15 1.00 4.09; H11 -2.07 1.01 5.19; H12 -2.93 1.72 3.80; C13 -0.78 1.31 3.47; H14 -0.91 1.53 2.39; H15 -0.28 2.18 3.92"}, "run_times": ["a search for a fragment's poses with the learned potential PET-MAD (99 atoms): 671 s on 16 vCPUs (AMD EPYC).", "relaxations with a learned potential, and not DFT (99 atoms): 12 s on one shared H100.", "rev-vdW-DF2 relaxation of a slab, 6 runs (84 to 99 atoms): 24 to 376 s each on 16 vCPUs (AMD EPYC, Intel Xeon).", "rev-vdW-DF2 single point on a slab, with a search for lower electronic states, 3 runs (84 to 99 atoms): 22 to 388 s each on 16 vCPUs (AMD EPYC).", "r²SCAN+rVV10 single point on a slab, with a search for lower electronic states, 2 runs (84 to 99 atoms): 122 to 248 s each on 16 vCPUs (AMD EPYC, Intel Xeon).", "optB88-vdW single point on a slab, with a search for lower electronic states, 2 runs (84 to 99 atoms): 37 to 50 s each on 16 vCPUs (AMD EPYC).", "RPBE single point on a slab, with a search for lower electronic states, 2 runs (84 to 99 atoms): 27 to 45 s each on 16 vCPUs (AMD EPYC).", "rev-vdW-DF2 force constants of an adsorbate by finite differences in the DFT code, 3 runs (99 atoms): 548 to 1,310 s each on 16 vCPUs (AMD EPYC, Intel Xeon)."]}